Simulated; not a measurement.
{"formula": "SrCl2·2H2O", "space_group": "C2/c", "property": "orbital make-up of the electronic states", "method": {"name": "r²SCAN+rVV10, with Löwdin's projections of the states", "program": "our DFT code", "known_error": "In our tests on 61 crystals, our DFT code and VASP agreed within 0.05 eV on a centre and 1 point on a share nine times in ten, but another choice of orbitals often changes a share by 10 to 60% of itself, and typically moves a centre by 0.1 eV, or by 0.3 for an early metal's d and 0.7 for a metal's p."}, "notes": ["Our DFT code projects the states on free atoms' orbitals, made orthogonal by Löwdin's method, and our own script averages over energy, so counts and shares are approximate.", "A shell's centre is the mean energy of the middle 80% of its filled states, over all its element's atoms, and its marks are the means around their 10% and 90% points. Its count includes its share of the bonds, so a formally empty shell has one too.", "What a shell has below the lowest energy that is counted, as in the 2s bands of N, O and F, is left out, so its count can be short.", "Energies are from the valence-band top, and states are counted down to −12 eV. A shell may have gaps between its marks, so its centre is a mean and needn't be a level. Weight in a distant band can pull a mark far out, and the centre too.", "The shares of the highest filled and the lowest empty state are means over any states that are degenerate with them. Those within 0.3 eV can differ, since a flatter band nearby can outweigh that state.", "The empty d shell of Sr is projected on for the shares, and not for the counts.", "The d shell of Sr is wide enough to take in part of the neighbours' states, so its weight in the filled states can be too high.", "The remaining notes are on the crystal's structure and ground state.", "The gap in r²SCAN+rVV10 is typically 20 to 30% too narrow, by our tests."], "caution": "Some of these results are doubtful; see the notes after them.", "values": {"filled_shells": {"O 2p": {"electrons_per_atom": 5.0, "centre_eV": -4.06, "lower_mark_eV": -7.3, "upper_mark_eV": -1.6}, "H 1s": {"electrons_per_atom": 0.4, "centre_eV": -6.73, "lower_mark_eV": -7.5, "upper_mark_eV": -3.4}, "Cl 3p": {"electrons_per_atom": 5.7, "centre_eV": -0.92, "lower_mark_eV": -1.9, "upper_mark_eV": -0.3}}, "shares_within_0.3_eV_of_the_valence_band_top_percent": {"Cl 3p": 92, "O 2p": 5, "Sr 4d": 1, "H 1s": 1, "the rest": 1}, "shares_within_0.3_eV_of_the_conduction_band_bottom_percent": {"H 1s": 19, "Sr 4d": 2, "O 2p": 2, "Cl 3p": 2, "the rest": 76}, "shares_of_the_highest_filled_state_percent": {"Cl 3p": 93, "O 2p": 5, "the rest": 1}, "shares_of_the_lowest_empty_state_percent": {"H 1s": 18, "Sr 4d": 2, "O 2p": 1, "the rest": 79}}, "structure": {"cell": {"a": 11.596, "b": 6.359, "c": 6.633, "beta": 106.23}, "sites": [["Sr", "4e", 0, 0.2391, 0.25], ["O", "8f", 0.1094, 0.0837, 0.9734], ["H", "8f", 0.1222, 0.1966, 0.8799], ["H", "8f", 0.1904, 0.0466, 0.057], ["Cl", "8f", 0.1477, 0.4068, 0.6564]], "relaxed_in": "r²SCAN+rVV10", "starting_structure": "a measured one, of the deuterated compound, from the Crystallography Open Database"}, "ground_state": {"method": "r²SCAN+rVV10", "program": "our DFT code", "energy_above_hull_meV_per_atom": 0, "magnetic_order": "none"}, "notes_on_the_results": {"notes": ["The rest of the states lies in shells that aren't named, such as most elements' outer s, or in no orbital, as between the atoms. At the conduction-band bottom it is so large that the named shells are a poor description. Most metals' empty p shells aren't projected on, so their neighbours' counts and shares take in part of that weight."]}, "run_times": {"this_property": ["Our DFT code, r²SCAN+rVV10 single point with density of states, 2 runs (18 atoms, 100 k-points, 900-point k-mesh for the density of states): 20 to 24 s each on 16 vCPUs.", "Of these, the runs added for the analysis of the shells (methods run: r²SCAN+rVV10) used 5.3 vCPU-minutes.", "Of these, the runs added for the analysis of the band edges (methods run: r²SCAN+rVV10) used 6.4 vCPU-minutes.", "A calculation may also rest on runs that weren't added for it."]}}